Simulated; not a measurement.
{"formula": "Sc12Ni5Ga", "space_group": "Immm", "property": "magnetic ground state among collinear orders", "method": {"name": "r²SCAN", "program": "dft", "known_error": "On metals of V to Ni other than oxides and halides in our tests, it told rightly whether a magnet has a net moment or is an antiferromagnet in 82 of 96, made strong magnets' net moments 14% too large on average, and gave moments to 13 of 22 that have no magnetic order. Its competing phases and elements may have used any of our builds. Put on one zero, their energies agreed within 0.13 meV per atom in nine of ten, but about one magnetic run in fifty ended in another state."}, "structure": {"cell": {"a": 8.677, "b": 8.763, "c": 9.108}, "sites": [["Sc", "8l", 0, 0.1943, 0.2266], ["Sc", "8m", 0.2975, 0, 0.3258], ["Sc", "8n", 0.2832, 0.1821, 0], ["Ni", "2a", 0, 0, 0], ["Ni", "4g", 0, 0.354, 0], ["Ni", "4j", 0.5, 0, 0.1277], ["Ga", "2c", 0.5, 0.5, 0]], "relaxed_in": "r²SCAN", "starting_structure": "a calculated one from the Alexandria database"}, "values": {"magnetic_order": "none", "kind_of_order_is_decided_in_this_method": true, "net_moment_μB_per_formula_unit": 0.0}, "ground_state": {"method": "r²SCAN", "program": "dft", "energy_above_hull_meV_per_atom": 3}, "notes_on_the_results": {"notes": ["Weak moments appear on a coarse mesh of k-points, but not on the finest."]}}